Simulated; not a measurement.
{"formula": "AgTe3I", "space_group": "Pmna", "property": "refractive index and optical absorption", "method": {"name": "r²SCAN+rVV10 by independent particles, moved to HSE06's gap, without excitons, local fields, phonons or spin–orbit coupling", "program": "dft", "known_error": "In our tests on 54 crystals with direct gaps over 1.2 eV, it missed the refractive index measured below the gap by 3% on average, while Abbe numbers were about a quarter too high, and absorption near the edge was often only half the measured."}, "notes": ["Local fields, which are strong in a molecule or a molecular ion, would lower the index most along its bonds, and can halve the birefringence. If p, d or f levels of Te and I form a band edge, spin–orbit coupling mixes them, which can brighten a weak or forbidden transition, though not one that parity forbids, and can shrink the spread between polarisations.", "The onsets share the error of HSE06's gap. In our tests on 80 compounds of Cu or Ag, HSE06 missed the measured gap by 0.35 eV on average, and was usually too narrow.", "Coordinates of k are in the reciprocal axes of the conventional cell.", "The remaining notes are on the crystal's structure and ground state.", "r²SCAN+rVV10 puts Cu's and Ag's filled d levels too high, so such a compound's gap is typically 0.6 to 1.1 eV too narrow, and can close."], "caution": "Some of these results are doubtful; see the notes after them.", "structure": {"cell": {"a": 16.315, "b": 4.724, "c": 8.851}, "sites": [["Ag", "4g", 0.25, 0.2977, 0.25], ["Te", "4h", 0, 0.3675, 0.2168], ["Te", "8i", 0.1257, 0.3563, 0.6378], ["I", "4e", 0.1746, 0, 0]], "relaxed_in": "r²SCAN+rVV10", "starting_structure": "a calculated one from the Materials Project"}, "values": {"refractive_index_at_long_wavelengths": 3.0, "electronic_permittivity": 9.0, "refractive_index_at_589_nm": 3.79, "refractive_index_at_589_nm_by_polarisation": {"along a": 3.79, "along b": 3.16, "along c": 4.32}, "birefringence_at_long_wavelengths": 0.571, "birefringence_at_589_nm": 1.16, "abbe_number": null, "onset_of_direct_absorption_at_1_per_μm_eV": 1.97, "onset_above_band_gap_eV": 0.42, "onset_of_direct_absorption_at_10_per_μm_eV": 2.35, "direct_absorption_at_589_nm_per_μm": 2.5, "efficiency_of_an_ideal_solar_cell_0.5_μm_thick_by_direct_absorption_percent": 19.4}, "ground_state": {"method": "r²SCAN+rVV10", "program": "dft", "energy_above_hull_meV_per_atom": 2, "magnetic_order": "none"}, "notes_on_the_results": {"notes": ["Every transition is moved up by 0.46 eV, which makes the least direct gap 1.55 eV, as in HSE06. That is also its band gap.", "The transition across r²SCAN+rVV10's least direct gap, at the zone-boundary point k = (0, 0.5, 0), is weak: its Kane energy 2|p|²/m is 0.03 eV, as a mean over polarisations (0.00 along a, 0.09 along b and 0.00 along c). The first transition at that point whose mean Kane energy is 1 eV or more lies 0.96 eV higher.", "Direct absorption that is under 1 per μm, but can still matter in a thick piece, begins at the least direct gap of 1.55 eV.", "Some polarisation reaches 1 per μm at 1.92 eV, and at 2.09 eV all of them do, a spread of 0.18 eV. By axis, it is first reached at 1.98 eV along a, 2.09 eV along b and 1.92 eV along c.", "Up to 9 eV, the mean ε₂, smoothed by 0.1 eV, has peaks of 15 at 3.3 eV and 8.2 at 6.6 eV.", "Light of 589 nm lies above the direct gap, so the index there is the real part of a complex one, which we haven't tested and which can change fast with the wavelength. The mean index rises by 0.5870 from 656 to 486 nm, for an Abbe number of 4.8, which doesn't count, since the crystal absorbs at or near those wavelengths.", "Sunlight (AM1.5G) offers 27.2 mA/cm² above the band gap of 1.55 eV, of which a film 500 nm thick on a mirror, with no reflection at its front, absorbs 17.0. With only the radiative loss of a perfect absorber with that gap, a film's efficiency would be 19.4%.", "Spin–orbit coupling, which is left out, narrows the least direct gap by 0.06 eV, and may move the onsets by as much."]}, "run_times": {"this_property": ["HSE06 single point with band energies (20 atoms, 20 k-points, bands at 7 k-points): 61 s on 32 vCPUs (Intel Xeon).", "r²SCAN+rVV10 single point with independent-particle optics (20 atoms, 24 k-points, 285 bands, k·p interpolation between the k-points): 4.8 min on 4 vCPUs (Intel Xeon).", "r²SCAN+rVV10 single point with independent-particle optics (20 atoms, 24 k-points, 1 k-point for the optics, 34 empty bands): 2.0 min on 4 vCPUs (Intel Xeon).", "Together these used 60 vCPU-minutes."]}}